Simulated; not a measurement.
{"formula": "ScPd9Sb2", "space_group": "P4/mmm", "property": "relaxed structure and formation energy", "method": {"name": "r²SCAN", "program": "dft", "known_error": "On alloys and other crystals with few anions or none in our tests, it missed measured formation enthalpies by 0.05 eV per atom and volumes by 1.5% on average. Its competing phases and elements may have used any of our builds. Put on one zero, their energies agreed within 0.13 meV per atom in nine of ten, but about one magnetic run in fifty ended in another state."}, "notes": ["A learned potential took the relaxation's first steps, and DFT finished it. No distortion of lower symmetry was looked for, except any that an order of spins or orbitals brings, so the crystal may be unstable against one.", "The values with spin–orbit coupling rest on a further run, with no atom moved. All the others leave it out.", "The hull is built from a list of measured and predicted phases of these elements, in the same method. Most of those were relaxed by a learned potential and then loosely by DFT, which in a few left the potential's cell as it was.", "In our tests the cohesive energies of 22 transition metals missed by 0.4 eV per atom on average, and a compound carries its elements' errors in proportion.", "The states at the Fermi level are averaged over about 0.1 eV.", "A label such as Pd1 counts that element's sites, in the structure's order.", "The formation energy is relative to hcp Sc (ferromagnetic in r²SCAN, unlike the real metal; the moments lower that metal by about 40 meV per Sc atom), fcc Pd (ferromagnetic in r²SCAN, unlike the real metal; the moments lower that metal by about 10 meV per Pd atom) and rhombohedral Sb.", "Our list of phases has no other structure of this formula, so none was compared."], "values": {"formation_energy_eV_per_atom": -0.543, "energy_above_hull_meV_per_atom": 30, "cohesive_energy_eV_per_atom": 4.38, "band_gap_eV": 0.0, "states_at_fermi_level_per_eV_per_atom": 0.37, "unenhanced_sommerfeld_coefficient_mJ_per_K2_per_mol_of_atoms": 0.86, "density_g_per_cm3": 10.76, "volume_Å3_per_atom": 16.03, "magnetic_order": "none", "formation_energy_with_spin_orbit_eV_per_atom": -0.537, "band_gap_with_spin_orbit_eV": 0.0, "states_at_fermi_level_with_spin_orbit_per_eV_per_atom": 0.38, "dimensions_of_bonding": 3, "is_polar": false, "nearest_neighbours_Å": {"Pd–Pd": 2.81, "Pd–Sb": 2.81, "Sc–Pd": 2.82}, "neighbours": {"Sc": "12 Pd (8 at 2.82 and 4 at 2.83 Å) [cuboctahedron]", "Pd1": "8 Pd at 2.82 Å and 4 Sc at 2.83 Å [cuboctahedron]", "Pd2": "8 Pd (4 at 2.81 and 4 at 2.83 Å) and 4 Sb at 2.86 Å [cuboctahedron]", "Pd3": "8 Pd (4 at 2.81 and 4 at 2.86 Å) and 4 Sb at 2.84 Å [cuboctahedron]", "Pd4": "2 Sb at 2.81 Å, 2 Sc at 2.82 Å and 8 Pd (2 at 2.82, 4 at 2.83 and 2 at 2.86 Å) [cuboctahedron]", "Sb": "12 Pd (4 at 2.81, 4 at 2.84 and 4 at 2.86 Å) [cuboctahedron]"}, "shortest_distances_of_other_pairs_Å": {"Sc–Sb": 3.94}, "lowest_mixture_of_other_formulas": [{"formula": "Pd20Sb7", "space_group": "R-3", "share_of_atoms": 0.6, "formation_energy_eV_per_atom": -0.439, "structure_is_from": "the Materials Project"}, {"formula": "ScPd3", "space_group": "Pm-3m", "share_of_atoms": 0.333, "formation_energy_eV_per_atom": -0.867, "structure_is_from": "the Materials Project"}, {"formula": "Pd5Sb", "space_group": "C2/m", "share_of_atoms": 0.067, "formation_energy_eV_per_atom": -0.315, "structure_is_by_analogy": true}], "energy_above_that_mixture_meV_per_atom": 30}, "structure": {"cell": {"a": 4.009, "c": 11.972}, "sites": [["Sc", "1a", 0, 0, 0], ["Pd", "1c", 0.5, 0.5, 0], ["Pd", "2e", 0, 0.5, 0.5], ["Pd", "2h", 0.5, 0.5, 0.3354], ["Pd", "4i", 0, 0.5, 0.1652], ["Sb", "2g", 0, 0, 0.3294]], "relaxed_in": "r²SCAN", "before_relaxation": {"source": "a calculated one from the Alexandria database", "space_group": "P4/mmm", "cell": {"a": 4.041, "c": 12.094}, "sites": [["Sc", "1a", 0, 0, 0], ["Pd", "1c", 0.5, 0.5, 0], ["Pd", "2e", 0, 0.5, 0.5], ["Pd", "2h", 0.5, 0.5, 0.3352], ["Pd", "4i", 0, 0.5, 0.1652], ["Sb", "2g", 0, 0, 0.3292]]}}, "notes_on_the_results": {"notes": ["No lower state came from starting with parallel spins."]}, "run_times": {"relaxation_and_ground_state": ["The learned potential PET-MAD, first guess at the structure, which DFT may not use (12 atoms): 15 s on 4 vCPUs (AMD EPYC).", "r²SCAN single point, 5 runs (12 atoms): from 10 s (50 k-points, spin-polarised) to 23 s (432 k-points) on 4 vCPUs (AMD EPYC), summing to 84 s.", "r²SCAN relaxation (12 atoms, 196 k-points, 5 steps): 9 s on 16 vCPUs (AMD EPYC).", "r²SCAN single point with band energies (12 atoms, 256 k-points, bands at 115 k-points): 19 s on 16 vCPUs (AMD EPYC).", "r²SCAN single point with density of states (12 atoms, 147 k-points, 1,176-point k-mesh for the density of states): 12 s on 16 vCPUs (AMD EPYC).", "r²SCAN+SOC single point with density of states (12 atoms, 147 k-points, 1,176-point k-mesh for the density of states): 33 s on 16 vCPUs (AMD EPYC).", "Together these used 26 vCPU-minutes."]}}